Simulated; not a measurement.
{"formula": "Pd8BAs2", "space_group": "C2/m", "property": "plasma frequency and Fermi velocity", "method": {"name": "r²SCAN", "program": "The DFT code and BoltzTraP2 26.3.1", "known_error": "In our tests on 28 metals, its plasma frequencies missed the measured ones by 13% in the median and were mostly too high, most of all in the magnets Fe and FeSn, at 1.7 and 2.6 times the measured."}, "notes": ["BoltzTraP2 interpolated the bands from 1009 irreducible k-points. The sums over the Fermi surface are at 300 K, without spin–orbit coupling. The plasma frequency is Drude's, unscreened. All electrons are taken to have one mean free path λ, which isn't calculated. Correlations that make electrons heavier are left out."], "structure": {"cell": {"a": 14.373, "b": 4.271, "c": 5.516, "beta": 110.37}, "sites": [["Pd", "4i", 0.0884, 0, 0.401], ["Pd", "4i", 0.1511, 0, 0.9592], ["Pd", "4i", 0.2941, 0, 0.7002], ["Pd", "4i", 0.4768, 0, 0.2108], ["B", "2a", 0, 0, 0], ["As", "4i", 0.3264, 0, 0.3031]], "relaxed_in": "r²SCAN", "starting_structure": "a calculated one from the Alexandria database"}, "values": {"plasma_frequency_eV": 4.3, "rms_fermi_velocity_1e5_m_per_s": 5.37, "resistivity_times_mean_free_path_1e-16_ohm_m2": 15.1, "lowest_plasma_frequency_eV": 3.47, "highest_plasma_frequency_eV": 5.16, "resistivity_times_mean_free_path_along_best_axis_1e-16_ohm_m2": 11.0, "resistivity_times_mean_free_path_along_worst_axis_1e-16_ohm_m2": 21.5}, "ground_state": {"method": "r²SCAN", "program": "dft", "energy_above_hull_meV_per_atom": 87, "magnetic_order": "none"}, "notes_on_the_results": {"notes": ["The plasma frequency is 5.16 eV along b, 4.11 at 2° from the normal to the ab plane and 3.47 at 2° from a, with a root mean square of 4.30. On their own k-mesh, these sums have 0.35 states per eV and atom at the Fermi level.", "The resistivity times λ is 11.0 × 10⁻¹⁶ Ω m² along b, 16.2 at 5° from the normal to the ab plane and 21.5 at 5° from a, with a harmonic mean of 15.1."]}, "run_times": {"this_property": ["r²SCAN single point with band energies, 5 runs (11 atoms, 315 k-points): from 31 s (bands at 352 k-points) to 63 s (bands at 1,009 k-points) on 16 vCPUs (Intel Xeon), summing to 3.4 min.", "BoltzTraP2, band interpolation and Boltzmann transport, 3 runs (11 atoms, 4 bands): from 6 s (352 irreducible k-points) to 9 s (1,009 irreducible k-points) on 4 vCPUs (AMD EPYC), summing to 22 s.", "Together these used 55 vCPU-minutes."]}}